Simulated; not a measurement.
{"formula": "C16H10F10KNO", "space_group": "P-1", "property": "effective masses", "method": {"name": "r²SCAN+rVV10 without spin–orbit coupling or phonons, as the bare bands' conductivity masses, averaged over each edge's carriers at 300 K", "program": "The DFT code and BoltzTraP2 26.3.1", "known_error": "We have no test on bands as narrow as its holes', whose masses depend strongly on the functional, and whose real carriers often hop as small polarons, while in our tests the electrons' masses of 12 semiconductors were 8% off HSE06's."}, "notes": ["A carrier's mass is the harmonic mean over directions.", "The distance to the next band is the least at one k-point, among the states within 0.1 eV of the edge.", "A density-of-states mass gives the effective density of states at 300 K, and can lie under the conductivity mass where a band isn't parabolic.", "Values are capped at 50 mₑ. A heavier mass is only rough, and the interpolation's noise can make it far too light.", "Coordinates of k are in the reciprocal axes of the conventional cell.", "The remaining notes are on the crystal's structure and ground state.", "The gap in r²SCAN+rVV10 is typically 20 to 30% too narrow, by our tests."], "values": {"electron_mass_mₑ": 0.91, "electron_masses_by_direction_mₑ": {"at 21° from [1−1−1]": 0.74, "at 19° from [111]": 0.88, "at 4° from [01−1]": 1.2}, "electron_density_of_states_mass_mₑ": 0.91, "effective_density_of_conduction_states_at_300_K_per_cm3": 2.2e+19, "conduction_bottom_at": "Γ", "distance_to_the_next_conduction_band_eV": 0.55, "hole_mass_mₑ": "over 50", "hole_masses_by_direction_mₑ": {"at 9° from [10−1]": 27, "at 11° from b": "over 50", "at 24° from [101]": "over 50"}, "hole_density_of_states_mass_mₑ": 17, "effective_density_of_valence_states_at_300_K_per_cm3": 1.7e+21, "valence_top_at": "zone-boundary point k = (0, 0, 0.5)", "distance_to_the_next_valence_band_eV": 0.02}, "structure": {"cell": {"a": 8.272, "b": 10.276, "c": 10.98, "alpha": 76.6, "beta": 70.51, "gamma": 75.33}, "sites": [["K", "2i", 0.1484, 0.1207, 0.4779], ["C", "2i", 0.0091, 0.8689, 0.9033], ["C", "2i", 0.04, 0.8904, 0.7694], ["C", "2i", 0.0616, 0.4421, 0.3293], ["C", "2i", 0.1144, 0.7633, 0.9622], ["C", "2i", 0.173, 0.8095, 0.684], ["C", "2i", 0.179, 0.3895, 0.2056], ["C", "2i", 0.247, 0.6802, 0.883], ["C", "2i", 0.2744, 0.7022, 0.7489], ["C", "2i", 0.3048, 0.7339, 0.3595], ["C", "2i", 0.3231, 0.7849, 0.4615], ["C", "2i", 0.3635, 0.2495, 0.6559], ["C", "2i", 0.3875, 0.3019, 0.7527], ["C", "2i", 0.3822, 0.1987, 0.1258], ["C", "2i", 0.4434, 0.6913, 0.2556], ["C", "2i", 0.4846, 0.0618, 0.1688], ["C", "2i", 0.4959, 0.7924, 0.4469], ["O", "2i", 0.2635, 0.2523, 0.2385], ["N", "2i", 0.1781, 0.8341, 0.5556], ["H", "2i", 0.043, 0.6156, 0.6206], ["H", "2i", 0.0026, 0.5485, 0.3053], ["H", "2i", 0.1037, 0.3924, 0.1388], ["H", "2i", 0.1368, 0.4374, 0.3961], ["H", "2i", 0.2788, 0.4516, 0.154], ["H", "2i", 0.3086, 0.1898, 0.0623], ["H", "2i", 0.3978, -0.0096, 0.2242], ["H", "2i", 0.4255, 0.9815, 0.9165], ["H", "2i", 0.4383, 0.9284, 0.7712], ["H", "2i", 0.4689, 0.2704, 0.07], ["F", "2i", 0.0676, 0.006, 0.2835], ["F", "2i", 0.0892, 0.7431, 0.0913], ["F", "2i", 0.1225, 0.0502, 0.0235], ["F", "2i", 0.144, 0.7231, 0.3638], ["F", "2i", 0.2029, 0.2353, 0.6634], ["F", "2i", 0.2516, 0.3455, 0.8508], ["F", "2i", 0.3492, 0.5764, 0.9366], ["F", "2i", 0.3997, 0.6121, 0.6804], ["F", "2i", 0.4147, 0.6411, 0.165], ["F", "2i", 0.4732, 0.1519, 0.4647]], "relaxed_in": "r²SCAN+rVV10", "starting_structure": "a measured one from the Crystallography Open Database"}, "ground_state": {"method": "r²SCAN+rVV10", "program": "dft", "energy_above_hull_meV_per_atom": 416, "magnetic_order": "none"}, "notes_on_the_results": {"notes": ["Holes, whose edge lies at the zone-boundary point k = (0, 0, 0.5): 27.3 mₑ at 9° from [10−1], 250 at 11° from b and 1200 at 24° from [101], with a harmonic mean of 72. Their density-of-states mass, with all bands and valleys, is 16.8 mₑ. At the edge's own wavevector, the next band lies 0.04 eV lower. Among the states within 0.1 eV of the edge, that vertical distance falls to about 0.02 eV.", "The remaining notes are on the crystal's structure and ground state.", "Its volume ends 6% smaller than in the measured structure from which it began. The calculation leaves out thermal and zero-point expansion."]}, "run_times": {"this_property": ["r²SCAN+rVV10 single point with band energies, 5 runs (78 atoms, 12 k-points): from 27 s (bands at 38 k-points) to 2.5 min (bands at 320 k-points) on 16 vCPUs (AMD EPYC), summing to 7.8 min.", "BoltzTraP2, band interpolation and Boltzmann transport (78 atoms, 4 bands, 436 irreducible k-points): 3 s on 4 vCPUs (AMD EPYC).", "Together these used 2.1 vCPU-hours."]}}